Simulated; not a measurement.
{"formula": "K2TcBrCl5", "space_group": "I4mm", "property": "magnetic ground state among collinear orders", "method": {"name": "r²SCAN+rVV10", "program": "dft", "known_error": "On insulators without a U in our tests, it told rightly whether a magnet has a net moment or is an antiferromagnet in 124 of 135, missed measured ordered moments by 0.4 μB on average, and gave an order to 9 of 22 that really have none. Its competing phases and elements may have used any of our builds. Put on one zero, their energies agreed within 0.13 meV per atom in nine of ten, but about one magnetic run in fifty ended in another state."}, "notes": ["The moments are spins alone, and a site's is that within a sphere whose radius is about 0.4 of its atom's shortest bond. That holds only a third to three quarters of a 4d or 5d ion's spin.", "A label such as Cl1 counts that element's sites, in the structure's order.", "Without a U, the gap in r²SCAN+rVV10 of a compound with moments on an open d shell can be several times too narrow."], "caution": "Some of these results are doubtful; see the notes after them.", "values": {"magnetic_order": "antiferromagnetic", "kind_of_order_is_decided_in_this_method": true, "net_moment_μB_per_formula_unit": 0.0, "site_moments_μB": {"Tc": [2.06, -2.06], "Cl1": [0.04, -0.04], "Cl2": [0.05, -0.05]}, "list_of_orders": [{"order": "the ground state's order (spins opposed in none of the Tc–Tc pairs at 6.92 Å and all at 6.96 Å)", "energy_meV_per_magnetic_atom": -14.3}, {"order": "spins opposed in all of the Tc–Tc pairs at 6.92 Å and half at 6.96 Å", "energy_meV_per_magnetic_atom": -13.2}, {"order": "spins opposed in half of the Tc–Tc pairs at 6.92 Å and half at 6.96 Å", "energy_meV_per_magnetic_atom": -10.2}, {"order": "parallel spins", "energy_meV_per_magnetic_atom": 0}]}, "structure": {"cell": {"a": 6.92, "c": 9.907}, "sites": [["K", "4b", 0, 0.5, 0], ["Tc", "2a", 0, 0, 0.2491], ["Br", "2a", 0, 0, 0.5018], ["Cl", "2a", 0, 0, 0.0101], ["Cl", "8c", 0.2407, 0.2407, 0.2509]], "relaxed_in": "r²SCAN+rVV10", "starting_structure": "a calculated one from the Alexandria database"}, "ground_state": {"method": "r²SCAN+rVV10", "program": "dft", "energy_above_hull_meV_per_atom": 5}, "notes_on_the_results": {"notes": ["By their coarse meshes of k-points, the list's energies can be several meV off.", "Spins are parallel out to 6.92 Å, and opposed in all of the Tc–Tc pairs at 6.96 Å and in none at 9.79 Å. The spins form alternating (001) layers, 5.0 Å apart. With its spins parallel, the net moment is 3.00 μB per formula unit, which counts the spin outside the spheres too.", "This is the lowest state found from five collinear starts. The list's distances and energies, per Tc, are from rougher runs with fewer k-points, on the structure relaxed from parallel spins. With the full k-points, and relaxed only where that promised a gain, this state lies 14.1 meV per Tc below parallel spins. Relaxing this order promised next to no gain, so its structure is the one to which the parallel start relaxed. The list leaves out the state without moments, which lies at +1525."]}}